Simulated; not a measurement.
{"formula": "EuTc2O8", "space_group": "P-3m1", "property": "Mössbauer parameters", "of": {"nucleus": "151Eu"}, "method": {"name": "r²SCAN+rVV10", "program": "dft", "known_error": "In our tests its isomer shifts missed 26 measured ones by 1.3 mm/s on average, of a range of 14."}, "notes": ["The parameters are for atoms at rest. Velocities are for the γ ray of 21.54 keV. The coupling is eQVzz, for the ground level's tabulated quadrupole moment Q of +903 mb (Stone, IAEA, INDC(NDS)-0833, 2021).", "The isomer shift is against EuF₃, from the density at the nucleus by a straight line that is fitted to the measured shifts of 26 sites. It spreads the shifts of Eu(II) about half as widely again as they are measured. For Eu(III) it has held only in oxides and a fluoride. Beside Cl and Br, r²SCAN left that ion partly divalent, and its shift 4 mm/s too low. We haven't compared this nucleus's calculated couplings with measured ones.", "Spin–orbit coupling is left out, which can move the gradients at and beside Eu. In our tests it moved some heavy elements' by next to nothing, and Bi's in Bi₂Se₃ by over half.", "The gradients are those of the magnetic state, whose order, uneven filling of the orbitals or slight distortion can give a site a gradient or an asymmetry that the structure's symmetry forbids.", "In a metal, Eu that is really trivalent or of intermediate valence can come out too nearly divalent, with a shift that is several mm/s too low.", "The remaining notes are on the crystal's structure and ground state.", "r²SCAN can make the volume of a compound of divalent Eu 5% too small."], "caution": "The crystal's structure or ground state is in some doubt; see the notes after the results.", "values": {"sites": {"Eu": {"isomer_shift_mm_per_s": -8.0, "quadrupole_coupling_mm_per_s": null}}}, "structure": {"cell": {"a": 6.366, "c": 4.9}, "sites": [["Eu", "1a", 0, 0, 0], ["Tc", "2d", "1/3", "2/3", 0.3637], ["O", "2d", "1/3", "2/3", 0.7095], ["O", "6i", 0.1841, 0.8159, 0.2555]], "relaxed_in": "r²SCAN+rVV10", "starting_structure": "a guess, made by putting other elements into another crystal's structure, and relaxing or resizing it with learned potentials"}, "ground_state": {"method": "r²SCAN+rVV10", "program": "dft", "energy_above_hull_meV_per_atom": 6, "magnetic_order": "ferromagnetic", "kind_of_order_is_decided_in_this_method": false}, "notes_on_the_results": {"notes": ["At Eu the calculation gives a quadrupole coupling eQVzz of +10.42 mm/s, from Vzz = +8.29 along c and η = 0, with Vzz in 10²¹ V/m².", "No quadrupole coupling is given as a value, since the f shell isn't half full, and this calculation can't be relied on for which of its orbitals are filled.", "No hyperfine field is given, since in our tests at Eu and Gd its contact part was 3 to 8 times the whole measured field.", "The remaining notes are on the crystal's structure and ground state.", "The crystal's relaxation moved far from the starting structure.", "The magnetic order is undecided, since the lowest states are too close to rank with confidence.", "r²SCAN puts europium's filled 4f states too high, which often closes a gap, and then makes its magnetic order unreliable. In that functional the crystal's electrons nearly fill whole bands, so the real one may well be a semiconductor.", "r²SCAN+rVV10 can choose the wrong magnetic order in a metal."]}, "run_times": {"this_property": ["r²SCAN+rVV10 single point with electric field gradients, 2 runs (11 atoms, spin-polarised): 17 s (576 k-points) and 35 s (1,300 k-points) on 16 vCPUs (AMD EPYC)."]}}